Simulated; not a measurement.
{"formula": "Ce2SeCl2F2", "space_group": "R-3m", "property": "magnetic ground state among collinear orders", "method": {"name": "r²SCAN+rVV10", "program": "dft", "known_error": "On compounds of Ce, Yb and the actinides in our tests, it told rightly whether a magnet has a net moment or is an antiferromagnet in 29 of 41, and gave moments to 30 of 43 that have no magnetic order. Its competing phases and elements may have used any of our builds. Put on one zero, their energies agreed within 0.13 meV per atom in nine of ten, but about one magnetic run in fifty ended in another state."}, "notes": ["The moments are spins alone, and a site's is that within a sphere whose radius is about 0.4 of its atom's shortest bond.", "r²SCAN leaves the 4f electron of trivalent Ce at the Fermi level, which can make an insulator a metal. A partly filled 4f shell has several states in r²SCAN, and a calculation can end in one that is up to 0.1 eV per atom above the lowest.", "The moment on Ce is the spin alone, without the orbital moment, which opposes the spin and is usually larger."], "caution": "Some of these results are doubtful; see the notes after them.", "structure": {"cell": {"a": 4.145, "c": 31.083}, "sites": [["Ce", "6c", 0, 0, 0.2671], ["Se", "3a", 0, 0, 0], ["Cl", "6c", 0, 0, 0.1219], ["F", "6c", 0, 0, 0.4]], "relaxed_in": "r²SCAN+rVV10", "starting_structure": "a calculated one, made by putting other elements into a structure from the Materials Project or the Crystallography Open Database and relaxing it with the learned potential PET-OMat"}, "values": {"magnetic_order": "antiferromagnetic", "kind_of_order_is_decided_in_this_method": false, "net_moment_μB_per_formula_unit": 0.0, "site_moments_μB": {"Ce": [0.95, -0.95]}, "list_of_orders": [{"order": "the ground state's order (spins opposed in 2/3 of the Ce–Ce pairs at 4.14 Å, 1/3 at 4.77 Å, 2/3 at 6.32 Å and 1/3 at 6.70 Å)", "energy_meV_per_magnetic_atom": -262}, {"order": "spins opposed in 2/3 of the Ce–Ce pairs at 4.14 Å, 2/3 at 4.77 Å, none at 6.32 Å and 1/3 at 6.70 Å", "energy_meV_per_magnetic_atom": -178}, {"order": "spins opposed in none of the Ce–Ce pairs at 4.14 Å, all at 4.77 Å, all at 6.32 Å and all at 6.70 Å", "energy_meV_per_magnetic_atom": -166}, {"order": "spins opposed in 2/3 of the Ce–Ce pairs at 4.14 Å, 1/3 at 4.77 Å, all at 6.32 Å and 2/3 at 6.70 Å", "energy_meV_per_magnetic_atom": -166}, {"order": "parallel spins", "energy_meV_per_magnetic_atom": 0}]}, "ground_state": {"method": "r²SCAN+rVV10", "program": "dft", "energy_above_hull_meV_per_atom": 20}, "notes_on_the_results": {"notes": ["By their coarse meshes of k-points, the list's energies can be several meV off.", "The magnetic order is undecided, since the states that were compared may fill their orbitals differently. The values are for the one that ends lowest. Spins are opposed in 2/3 of the Ce–Ce pairs at 4.15 Å and in 1/3 at 4.76 Å. The spins form (110) layers 2.1 Å apart, two up and two down. The pairs that Se bridges at over 140° are Ce–Se–Ce at 6.31 Å (180°), 2/3 opposed.", "This is the lowest state found from 15 collinear starts. The list's distances and energies, per Ce, are from rougher runs with fewer k-points, on the structure relaxed from parallel spins. With the two compared states relaxed and with the full k-points, this state lies 195 meV per Ce below parallel spins. The list leaves out further states, from −166 up.", "In our runs on such 4f spins, the parallel order and the best opposed one mostly lie within a few meV, so a difference this large probably comes from another filling of the 4f orbitals. So the order is in doubt.", "Beside the open 4f shell of trivalent Ce, the gap in r²SCAN+rVV10 usually opens at the 4f levels, and one of this size was typically a third of HSE06's in our tests."]}}